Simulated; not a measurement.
{"formula": "CrRu3", "space_group": "P6_3/mmc", "property": "band gap", "method": {"name": "HSE06, without phonons or spin–orbit coupling", "program": "dft", "known_error": "In our tests HSE06 closed several narrow gaps, of up to 0.3 eV, and an optical one of 0.75 eV. A zero can also be false where the real crystal has a lower symmetry."}, "notes": ["The remaining notes are on the crystal's structure and ground state.", "r²SCAN puts the magnetic metals Cr, Fe and Co too low in energy beside many of their compounds, so one that has been made can seem unstable, most of all where that element is among its competing phases.", "r²SCAN can give a metal moments that are too large, or that the real one lacks, and can choose the wrong order."], "structure": {"cell": {"a": 5.392, "c": 4.26}, "sites": [["Cr", "2c", "1/3", "2/3", 0.25], ["Ru", "6h", 0.8322, 0.6644, 0.25]], "relaxed_in": "r²SCAN", "starting_structure": "a calculated one, made by putting other elements into a structure from the Materials Project or the Crystallography Open Database and relaxing it with the learned potential PET-OMat"}, "values": {"band_gap_eV": 0.0}, "ground_state": {"method": "r²SCAN", "program": "dft", "energy_above_hull_meV_per_atom": 41, "band_gap_eV": 0.0, "magnetic_order": "ferrimagnetic"}, "notes_on_the_results": {"notes": ["Neither spin has a gap at the Fermi level in HSE06."]}, "run_times": {"this_property": ["HSE06 single point with band energies (8 atoms, 175 k-points, bands at 12 k-points, spin-polarised): 54 s on 16 vCPUs (AMD EPYC).", "HSE06 single point (8 atoms, 175 k-points, spin-polarised): 16 s on 16 vCPUs (AMD EPYC).", "Together these used 19 vCPU-minutes."]}}